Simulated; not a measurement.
{"formula": "Pd3Al7", "space_group": "Im-3m", "property": "orbital make-up of the electronic states", "method": {"name": "r²SCAN, with Löwdin's projections of the states", "program": "our DFT code", "known_error": "In our tests on 61 crystals, our DFT code and VASP agreed within 0.05 eV on a centre and 1 point on a share nine times in ten, but another choice of orbitals often changes a share by 10 to 60% of itself, and typically moves a centre by 0.1 eV, or by 0.3 for an early metal's d and 0.7 for a metal's p."}, "notes": ["Our DFT code projects the states on free atoms' orbitals, made orthogonal by Löwdin's method, and our own script averages over energy, so counts and shares are approximate.", "A shell's centre is the mean energy of the middle 80% of its filled states, over all its element's atoms, and its marks are the means around their 10% and 90% points. Its count includes its share of the bonds, so a formally empty shell has one too.", "Energies are from the Fermi level, and states are counted down to −12 eV, or −17 for Al 3p. A shell may have gaps between its marks, so its centre is a mean and needn't be a level. Weight in a distant band can pull a mark far out, and the centre too.", "Densities of states are of both spins, and are converged to about 5%, except beside narrow peaks and in dips. Those at the Fermi level are averaged over about 0.1 eV, so beside a steep edge they take in its tail.", "The rest of the states lies in shells that aren't named, such as most elements' outer s, or in no orbital, as between the atoms. Most metals' empty p shells aren't projected on, so their neighbours' counts and shares take in part of that weight."], "structure": {"cell": {"a": 8.722}, "sites": [["Pd", "12e", 0.3434, 0, 0], ["Al", "12d", 0.25, 0, 0.5], ["Al", "16f", 0.1616, 0.1616, 0.1616]], "relaxed_in": "r²SCAN", "starting_structure": "a calculated one from the Open Quantum Materials Database"}, "values": {"filled_shells": {"Pd 4d": {"electrons_per_atom": 9.3, "centre_eV": -4.48, "lower_mark_eV": -6.0, "upper_mark_eV": -2.8}, "Al 3p": {"electrons_per_atom": 2.0, "centre_eV": -3.59, "lower_mark_eV": -7.6, "upper_mark_eV": -0.7}}, "states_at_the_fermi_level_per_eV_per_atom": 0.25, "mean_states_per_eV_per_atom_in_ranges_from_the_fermi_level": {"−1.5 to 0 eV": 0.4, "−0.3 to 0 eV": 0.26, "0 to 0.3 eV": 0.18, "0 to 1.5 eV": 0.22}, "shares_at_the_fermi_level_percent": {"Al 3p": 61, "Pd 4d": 11, "the rest": 28}, "states_at_the_fermi_level_per_eV_per_atom_of_its_element": {"Pd 4d": 0.089, "Al 3p": 0.21}}, "ground_state": {"method": "r²SCAN", "program": "our DFT code", "energy_above_hull_meV_per_atom": 51, "magnetic_order": "none"}, "notes_on_the_results": {"notes": ["Within 1.5 eV of the Fermi level the density of states, per eV and atom and averaged over about 0.1 eV, is highest (0.53) at −1.35 eV. Within 1.5 eV of the Fermi level it is lowest (0.13) at +0.45 eV."]}, "run_times": {"this_property": ["Our DFT code, r²SCAN single point with density of states (20 atoms, 6×6×6 k-mesh, 11×11×11 k-mesh for the density of states): 15 s on 16 vCPUs (AMD EPYC)."]}}